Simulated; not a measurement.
{"formula": "Na2(NH3)3BC3N3", "space_group": "Cmc2_1", "property": "relaxed structure and formation energy", "method": {"name": "r²SCAN+rVV10", "program": "dft", "known_error": "On molecular and organic crystals with hydrogen in our tests, none with a Hubbard U, it put 14 formation energies 0.1 eV per atom below their measured enthalpies, and made volumes 5% too small, on average. Its competing phases and elements may have used one too. Put on one zero, their energies agreed within 0.13 meV per atom in nine of ten, but about one magnetic run in fifty ended in another state."}, "notes": ["The hull is built from a list of measured and predicted phases of these elements, in the same method. Most of those were relaxed by a learned potential and then loosely by DFT, which in a few left the potential's cell as it was.", "The formation energy leaves out zero-point energy, which matters with so much hydrogen, and in our tests those of compounds rich in N–H bonds lay 0.06 to 0.19 eV per atom below their measured enthalpies.", "A label such as Na1 counts that element's sites, in the structure's order.", "Our list of phases has no other structure of this formula, so none was compared.", "The gap in r²SCAN+rVV10 is typically 20 to 30% too narrow, by our tests."], "values": {"formation_energy_eV_per_atom": -0.308, "energy_above_hull_meV_per_atom": 179, "cohesive_energy_eV_per_atom": 4.19, "band_gap_eV": 2.57, "gap_is_direct": true, "least_direct_gap_eV": 2.57, "density_g_per_cm3": 1.33, "volume_Å3_per_atom": 11.04, "magnetic_order": "none", "dimensions_of_bonding": 3, "is_polar": true, "nearest_neighbours_Å": {"N–H": 1.02, "C–N": 1.17, "B–C": 1.5, "Na–N": 2.39}, "neighbours": {"Na1": "5 N (2 at 2.39, 1 at 2.43 and 2 at 2.55 Å), 1 Na at 2.97 Å and 1 C at 3.15 Å [NaN₅C octahedron, uneven bonds, angles 81 to 105°; 3 more C at 3.54 to 3.56 Å]", "Na2": "6 N at 2.42 to 2.70 Å [NaN₆ octahedron, uneven bonds, angles 82 to 106°]", "B": "3 C at 1.50 Å", "C1": "1 N at 1.17 Å, 1 B at 1.50 Å (N–C–B 178°) and 2 Na at 3.15 and 3.23 Å", "C2": "1 N at 1.18 Å and 1 B at 1.50 Å (N–C–B 178°)", "N1 and N3": "1 C at 1.17 to 1.18 Å and 2 Na at 2.39 to 2.54 Å", "N2": "3 H at 1.02 Å and 1 Na at 2.43 Å", "N4": "3 H at 1.02 Å and 2 Na at 2.55 and 2.70 Å (Na–N–Na 69°)", "H1": "1 N at 1.02 Å", "H2": "1 N at 1.02 Å, facing 1 N at 2.96 Å (N–H···N 154°, beyond van der Waals contact)", "H3": "1 N at 1.02 Å, facing 1 N at 3.02 Å (N–H···N 123°, beyond van der Waals contact)", "H4 and H5": "1 N at 1.02 Å, facing 1 N at 2.41 to 2.42 Å (N–H···N 140 to 158°)"}, "shortest_distances_of_other_pairs_Å": {"Na–C": 3.07, "Na–B": 3.23}, "lowest_mixture_of_other_formulas": [{"formula": "NH3", "space_group": "P2_13", "share_of_atoms": 0.571, "formation_energy_eV_per_atom": -0.365, "structure_is_from": "the Materials Project"}, {"formula": "Na2CN2", "space_group": "C2/m", "share_of_atoms": 0.238, "formation_energy_eV_per_atom": -0.607, "structure_is_from": "the Materials Project"}, {"formula": "BN", "space_group": "P6_3/mmc", "share_of_atoms": 0.095, "formation_energy_eV_per_atom": -1.409, "structure_is_from": "the Materials Project"}, {"formula": "C", "share_of_atoms": 0.095}], "energy_above_that_mixture_meV_per_atom": 179}, "structure": {"cell": {"a": 7.863, "b": 10.366, "c": 11.376}, "sites": [["Na", "4a", 0, 0.0269, 0], ["Na", "4a", 0, 0.141, 0.2399], ["B", "4a", 0, 0.2832, 0.8386], ["C", "4a", 0, 0.1703, 0.756], ["C", "8b", 0.1623, 0.3484, 0.8742], ["N", "4a", 0, 0.085, 0.6882], ["N", "4a", 0, 0.373, 0.2126], ["N", "8b", 0.2127, 0.0979, 0.4028], ["N", "8b", 0.2577, 0.1444, 0.0835], ["H", "4a", 0, 0.3773, 0.1233], ["H", "8b", 0.1036, 0.4233, 0.2402], ["H", "8b", 0.163, 0.3612, 0.6543], ["H", "8b", 0.1942, 0.4195, 0.5242], ["H", "8b", 0.2193, 0.267, 0.5482]], "relaxed_in": "r²SCAN+rVV10", "before_relaxation": {"source": "a calculated one from the Materials Cloud three-dimensional crystals database, as copied in the data set Massive Atomic Diversity", "space_group": "Cmc2_1", "cell": {"a": 8.067, "b": 10.952, "c": 11.079}, "sites": [["Na", "4a", 0, 0.0028, 0], ["Na", "4a", 0, 0.1401, 0.2295], ["B", "4a", 0, 0.2936, 0.8244], ["C", "4a", 0, 0.1742, 0.7575], ["C", "8b", 0.1598, 0.3502, 0.8649], ["N", "4a", 0, 0.0813, 0.7035], ["N", "4a", 0, 0.3595, 0.1868], ["N", "8b", 0.2139, 0.1064, 0.3984], ["N", "8b", 0.2484, 0.1331, 0.0682], ["H", "4a", 0, 0.3573, 0.0941], ["H", "8b", 0.1019, 0.4091, 0.2123], ["H", "8b", 0.17, 0.3586, 0.6396], ["H", "8b", 0.2013, 0.433, 0.5135], ["H", "8b", 0.2411, 0.2865, 0.5206]]}}, "notes_on_the_results": {"notes": ["DFT reaches this structure both by itself and after a learned potential has taken the relaxation's first steps. No distortion of lower symmetry was looked for, except any that an order of spins or orbitals brings, so the crystal may be unstable against one.", "Through its 5 N, Na1 shares a face with 1 Na, and an edge with 1 Na. Through its 6 N, Na2 shares a face with 1 Na, and an edge with 1 Na. That count leaves out B and C.", "The formation energy is relative to bcc Na, α-rhombohedral B, graphite, N₂ molecules and H₂ molecules.", "No moments survive from a start with parallel spins.", "The band gap is direct, at Γ."]}, "run_times": {"relaxation_and_ground_state": ["The learned potential PET-MAD, first guess at the structure, which DFT may not use (42 atoms): 20 s on 4 vCPUs (AMD EPYC).", "r²SCAN+rVV10 single point, 3 runs (42 atoms): from 12 s (18 k-points, spin-polarised) to 15 s (96 k-points) on 16 vCPUs (AMD EPYC), summing to 40 s.", "r²SCAN+rVV10 relaxation, 2 runs (42 atoms): 18 s (18 k-points, 8 steps) and 18 s (16 k-points, 7 steps) on 16 vCPUs (AMD EPYC).", "r²SCAN+rVV10 single point with band energies, 2 runs (42 atoms, 18 k-points): 9 s (bands at 4 k-points) and 30 s (bands at 54 k-points) on 16 vCPUs (AMD EPYC).", "Together these used 32 vCPU-minutes."]}}